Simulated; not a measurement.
{"formula": "ZnNiO2", "space_group": "R-3m", "property": "surface energy and band edges", "of": {"face": "(1 0 -1 1)", "termination": "half a plane of O, with half a plane of Ni at 0.64 Å, half a plane of O at 1.28 Å and Zn at 1.92 Å beneath it as cut"}, "method": {"name": "r²SCAN+U (U = 2.4 eV on Ni) on a slab, with HSE06 for the band edges that are marked so", "program": "dft"}, "notes": ["The cut isn't flat, but goes round some atoms.", "The cut breaks 20.2 Zn–O (2.12 Å) and 13.5 Ni–O (2.10 Å) bonds per nm², for the two new faces together.", "With a U, the d or f electrons at a face may have several states, and no other was sought.", "The slab is bare and stoichiometric. A learned potential (PET-OMat) chose its cut and starting positions, from which r²SCAN+U relaxed it, with its middle held.", "The remaining notes are on the crystal's structure and ground state.", "In our tests on oxides of divalent Mn or Ni, the gap in r²SCAN with a U was mostly too narrow, by up to 1.8 eV.", "r²SCAN+U can choose the wrong magnetic order, or give one to a crystal that really has none."], "caution": "Some of these results are doubtful; see the notes after them.", "structure": {"cell": {"a": 2.991, "c": 14.633}, "sites": [["Zn", "3a", 0, 0, 0], ["Ni", "3b", 0, 0, 0.5], ["O", "6c", 0, 0, 0.2488]], "relaxed_in": "r²SCAN+U (U = 2.4 eV on Ni)", "starting_structure": "a calculated one from the Alexandria database", "slab": {"atoms": 48, "thickness_A": 15.3, "surface_cell": {"a": 2.99, "b": 9.91, "gamma": 90.0}}}, "values": {"surface_energy_J_per_m2": null, "ionisation_energy_eV": null, "electron_affinity_eV": null}, "ground_state": {"method": "r²SCAN+U", "program": "dft", "energy_above_hull_meV_per_atom": 61, "magnetic_order": "antiferromagnetic"}, "notes_on_the_results": {"notes": ["The slab, or the cell that it's set against, may not have kept the crystal's state of spins and orbitals, since the slab has under a quarter of that cell's gap. So its figures are unreliable, and none is given as a value."], "on_the_method": {"known_error": "None applies, since it gives no value."}}, "run_times": {"this_property": ["The learned potential PET-OMat, first guess at the structure, which DFT may not use (8 atoms): 10 s on 4 vCPUs (AMD EPYC).", "The learned potential PET-OMat, screening and relaxations of candidate slabs, 3 runs (at most 96 atoms): from 30 s (1 face) to 1.8 min (12 faces) on 16 vCPUs (Intel Xeon), summing to 2.9 min.", "r²SCAN+U relaxation in a fixed cell (40 atoms, 12 k-points, spin-polarised, cell with vacuum, 4 steps): 62 s on 4 vCPUs (AMD EPYC).", "r²SCAN+U relaxation in a fixed cell, 11 runs (spin-polarised, cell with vacuum): from 46 s (64 atoms, 12 k-points, 4 steps) to 11 min (88 atoms, 39 k-points, 4 steps) on 16 vCPUs, summing to 32 min.", "r²SCAN+U single point, 2 runs (spin-polarised): 22 s (8 atoms, 420 k-points) and 1.7 min (40 atoms, 14 k-points, cell with vacuum) on 4 vCPUs (Intel Xeon).", "r²SCAN+U single point, 16 runs (spin-polarised): from 10 s (16 atoms, 120 k-points) to 13 min (88 atoms, 76 k-points, cell with vacuum) on 16 vCPUs, summing to 51 min.", "r²SCAN+U single point (8 atoms, 168 k-points, spin-polarised): 10 s on 4 vCPUs (AMD EPYC 9R45).", "r²SCAN+U single point with band energies, 5 runs (spin-polarised, cell with vacuum): from 2.4 min (48 atoms, 30 k-points, bands at 27 k-points) to 31 min (88 atoms, 76 k-points, bands at 27 k-points) on 16 vCPUs (Intel Xeon), summing to 57 min.", "r²SCAN+U single point with band energies (8 atoms, 98 k-points, bands at 1 k-point, spin-polarised): 7 s on 4 vCPUs (Intel Xeon).", "HSE06 single point with band energies (8 atoms, 98 k-points, bands at 1 k-point, spin-polarised): 11 s on 16 vCPUs (Intel Xeon).", "HSE06 single point, 5 runs (spin-polarised, cell with vacuum): from 3.9 min (40 atoms, 10 k-points) to 42 min (56 atoms, 14 k-points) on 16 vCPUs (Intel Xeon), summing to 84 min.", "Together these used 61 vCPU-hours.", "These runs were for 5 cuts of its faces together."]}}